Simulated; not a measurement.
{"formula": "Co3Si", "space_group": "P6_3/mmc", "property": "a calculation that gave no result", "of": {"calculation": "harmonic phonons", "settings": {"functional": "r2SCAN", "listed": true, "wide": true}}, "method": {"name": "harmonic phonons, for the crystal as relaxed in r²SCAN", "program": "dft"}, "notes": ["The remaining notes are on the crystal's structure and ground state.", "A real form can lie above another if it is made at high pressure or temperature. DFT can also misrank two forms, as r²SCAN puts rutile above anatase, and hcp Co above bcc.", "r²SCAN puts the magnetic metals Cr, Fe and Co too low in energy beside many of their compounds, so one that has been made can seem unstable, most of all where that element is among its competing phases.", "r²SCAN can give a metal moments that are too large, or that the real one lacks, and can choose the wrong order."], "caution": "Some of these results are doubtful; see the notes after them.", "structure": {"cell": {"a": 4.908, "c": 4.06}, "sites": [["Co", "6h", 0.8311, 0.6622, 0.25], ["Si", "2c", "1/3", "2/3", 0.25]], "relaxed_in": "r²SCAN", "starting_structure": "a calculated one from the Materials Project"}, "ground_state": {"method": "r²SCAN", "program": "dft", "energy_above_hull_meV_per_atom": 96, "magnetic_order": "ferromagnetic"}, "notes_on_the_results": {"notes": ["The spectrum isn't settled, since shifts of the atoms by about 0.003 Å changed the energy or the moments by more than harmonic forces allow.", "The remaining notes are on the crystal's structure and ground state.", "The crystal lies 96 meV per atom above another structure of this formula, one built by analogy with a form of Fe₃Si, in space group Fm-3m."]}, "run_times": {"this_calculation": ["r²SCAN single point (8 atoms, 12×12×12 k-mesh, spin-polarised): 41 s on 4 vCPUs (AMD EPYC).", "r²SCAN single point, 4 runs (8 atoms, 12×12×12 k-mesh, spin-polarised): 1.9 to 2.4 min each on 16 vCPUs (AMD EPYC), summing to 8.7 min.", "Together these used 2.4 vCPU-hours."]}}